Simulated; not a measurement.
{"formula": "PtTi3S8", "space_group": "R-3m", "property": "refractive index and optical absorption", "method": {"name": "r²SCAN+rVV10 by independent particles, moved to HSE06's gap, without excitons, local fields, phonons or spin–orbit coupling", "program": "dft", "known_error": "In our tests on 54 crystals with direct gaps over 1.2 eV, it missed the refractive index measured below the gap by 3% on average, while Abbe numbers were about a quarter too high, and absorption near the edge was often only half the measured."}, "notes": ["The onsets share the error of HSE06's gap. In our tests on nine compounds of Pd, Pt or Ir without moments, none an oxide, fluoride or chloride, HSE06 missed the measured gap by 0.3 eV on average, either way."], "caution": "Some of these results are doubtful; see the notes after them.", "values": {"refractive_index_at_long_wavelengths": 3.85, "electronic_permittivity": 14.8, "refractive_index_at_589_nm": 2.72, "refractive_index_at_589_nm_by_polarisation": {"across c": 2.6, "along c": 2.99}, "birefringence_at_long_wavelengths": 1.297, "birefringence_at_589_nm": 0.393, "abbe_number": null, "onset_of_direct_absorption_at_1_per_μm_eV": 0.79, "onset_above_band_gap_eV": 0.0, "onset_of_direct_absorption_at_10_per_μm_eV": 1.33, "direct_absorption_at_589_nm_per_μm": 19, "efficiency_of_an_ideal_solar_cell_0.5_μm_thick_by_direct_absorption_percent": 25.6}, "structure": {"cell": {"a": 6.796, "c": 17.798}, "sites": [["Pt", "3a", 0, 0, 0], ["Ti", "9e", 0.5, 0, 0], ["S", "6c", 0, 0, 0.2546], ["S", "18h", 0.1652, 0.8348, 0.0799]], "relaxed_in": "r²SCAN+rVV10", "starting_structure": "a calculated one from the Alexandria database"}, "ground_state": {"method": "r²SCAN+rVV10", "program": "dft", "energy_above_hull_meV_per_atom": 63, "magnetic_order": "none"}, "notes_on_the_results": {"notes": ["Every transition is moved up by 0.48 eV, which makes the least direct gap 0.79 eV, as in HSE06. That is also its band gap.", "The transition across r²SCAN+rVV10's least direct gap, at Γ, is weak: its Kane energy 2|p|²/m is 0.65 eV, as a mean over polarisations (0.97 across c and 0.01 along c). Several states lie at each end, and the Kane energy is summed over those at one end. The first transition at that point whose mean Kane energy is 1 eV or more lies 0.55 eV higher.", "Some polarisation reaches 1 per μm at 0.79 eV, and at 1.31 eV all of them do, a spread of 0.51 eV. By axis, it is first reached at 0.79 eV across c and 1.31 eV along c.", "Up to 8 eV, the mean ε₂, smoothed by 0.1 eV, has peaks of 21 at 1.6 eV, 8.6 at 2.5 eV and 14 at 4.6 eV.", "Light of 589 nm lies above the direct gap, so the index there is the real part of a complex one, which we haven't tested and which can change fast with the wavelength. The mean index rises by 0.4938 from 656 to 486 nm, for an Abbe number of 3.5, which doesn't count, since the crystal absorbs at or near those wavelengths.", "Sunlight (AM1.5G) offers 54.8 mA/cm² above the band gap of 0.79 eV, of which a film 500 nm thick on a mirror, with no reflection at its front, absorbs 54.4. With only the radiative loss of a perfect absorber with that gap, a film's efficiency would be 25.6%. That is as uncertain as the absorption near the edge.", "The shift exceeds the gap that it corrects, so the strength of the absorption near the edge is uncertain. Local fields would lower the index and the absorption most for light polarised perpendicular to its layers. In our tests on four layered semiconductors, that index less the one within the layers was 0.2 to 0.6 too high, so a large birefringence may be half the real one, and a small one many times too small or of the wrong sign. If p, d or f levels of Pt form a band edge, spin–orbit coupling mixes them, which can brighten a weak or forbidden transition, though not one that parity forbids, and can shrink the spread between polarisations.", "Spin–orbit coupling, which is left out, narrows the least direct gap by 0.06 eV, and may move the onsets by as much.", "The remaining notes are on the crystal's structure and ground state.", "The crystal's relaxation began in space group C2/m with 12 atoms in the primitive cell, and ended within 0.03 Å of the higher symmetry of space group R-3m.", "In r²SCAN+rVV10, a gap as narrow as this crystal's is often half the real one, or less."]}, "run_times": {"this_property": ["HSE06 single point (12 atoms, 4×4×4 k-mesh): 20 s on 16 vCPUs (AMD EPYC).", "HSE06 single point (12 atoms, 4×4×4 k-mesh): 63 s on 16 vCPUs (AMD EPYC).", "r²SCAN+rVV10 single point with independent-particle optics, 2 runs (12 atoms, 144 k-points): 17 s (1 k-point for the optics, 35 empty bands) and 15 min (67 empty bands, k·p interpolation between the k-points) on 16 vCPUs (AMD EPYC).", "Together these used 4.3 vCPU-hours."]}}